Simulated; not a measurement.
{"material": "Pd(001) on Si₂N₂O(110) (sinoite structure)", "family": "metal films on covalent crystals", "design": {"metal": "Pd(001)", "substrate": "Si2N2O(110)"}, "interface": "Pd(001) on Si₂N₂O(110) (sinoite structure)", "metal_structure": "fcc", "model": "A clean film on a clean face, at 0 K. It is strained to a common cell with at least six of its atoms to a layer, and never to a smaller one or a multiple of that, even where the two lattices match, so it usually meets the face at many different sites. The work of adhesion is the work to part them, or twice the metal's surface energy if that is less. The contact angle follows from it by the Young–Dupré equation.", "method": "r²SCAN+rVV10 with PAW at 450 eV, in the DFT code. The learned potential PET-MAD searched for the face's reconstruction and the film's placing, and DFT relaxed the lowest that it found, with the ceramic's lower half held and the film's outer layers rigid. There is no dipole correction. Each material's crystal and surface energy, and an insulator's band edges, were calculated once beforehand, and aren't among this design's timed runs.", "check_against_measurements": {"summary": "This method failed its check. The work of adhesion was compared with published wetting, mostly read at second hand. Nearly all is of liquid drops, whose works were divided by 0.78, the median ratio of the liquids' measured tensions to the calculated surface energies. On 27 pairs, changes were 0.65 J/m² off, where 0.45 was allowed and predicting none gives 0.61, and the values were 0.7 J/m² too high on average, perhaps because the measured faces were oxidised. Changes of metal on one crystal were 0.44 off, against 0.70, and changes of crystal 0.92, against 0.36. The angle was not scored, and the height and the barrier are unchecked. Only six of the listed crystals were compared, and no film of Sb, Bi or a compound.", "properties": {}}, "work_of_adhesion_J_per_m2": 2.0, "work_to_part_J_per_m2": 2.0, "work_to_part_before_sides_relax_J_per_m2": 2.84, "work_to_part_by_PET_MAD_J_per_m2": 1.59, "given_back_as_sides_relax_J_per_m2": {"film": 0.09, "ceramic": 0.75}, "contact_angle_degrees": 93, "metal_surface_energy_J_per_m2": 2.1, "ceramic_surface_energy_mean_of_both_faces_J_per_m2": 2.17, "first_layer_above_highest_ceramic_atom_angstrom": 1.72, "first_layer_to_nearest_ceramic_atom": {"Pd–N": {"least_angstrom": 2.07, "mean_angstrom": 2.67, "film_atoms": 13, "film_atoms_near_the_least": 5, "near_means_within_angstrom": 0.35}, "Pd–Si": {"least_angstrom": 2.23, "mean_angstrom": 2.75, "film_atoms": 13, "film_atoms_near_the_least": 7, "near_means_within_angstrom": 0.35}, "Pd–O": {"least_angstrom": 2.47, "mean_angstrom": 3.17, "film_atoms": 13, "film_atoms_near_the_least": 3, "near_means_within_angstrom": 0.35}}, "in_the_top_angstrom_of_a_cell_of_the_bare_face": "1 N, 1 Si and 1 O", "area_angstrom2": 101.0, "film_principal_strains": [0.0506, -0.0234], "angle_as_laid_between_film_shortest_in_plane_bond_and_face_shortest_repeat_degrees": 35.6, "k_mesh": [3, 3, 1], "electron_barrier_with_HSE06_edges_eV": 4.44, "ceramic_HSE06_gap_on_its_mesh_eV": 6.68, "barrier_range_over_the_middle_atoms_eV": 0.43, "barrier_definition": "The bulk's HSE06 conduction edge, lined up on the electrostatic potential at the slab's middle atoms, less the slab's r²SCAN+rVV10 Fermi level. The range is the span of those atoms' line-ups. That span is between single sites of a thin, relaxed slab, and isn't the mean's error. In 173 test designs the innermost atoms alone moved the mean by at most about 0.25 eV.", "bulk_HSE06_and_r2SCAN_edges_seconds_on_16_CPUs": 11, "crystals": ["Si₂N₂O is indexed in Cmc21, with a = 8.867 Å, b = 5.481 Å, c = 4.845 Å, as DFT relaxed it. It started from the Crystallography Open Database's entry 2000185, which PET-MAD relaxed first."], "structure_relaxed_by_PET_MAD": {"cell_angstrom": [[9.69, 0.0, 0.0], [0.0, 10.424, 0.0], [0.0, 0.0, 26.49]], "elements": ["N", "N", "N", "N", "Si", "Si", "Si", "Si", "O", "O", "O", "O", "N", "N", "N", "N", "Si", "Si", "Si", "Si", "Si", "Si", "Si", "Si", "N", "N", "N", "N", "O", "O", "O", "O", "Si", "Si", "Si", "Si", "N", "N", "N", "N", "N", "N", "N", "N", "Si", "Si", "Si", "Si", "O", "O", "O", "O", "N", "N", "N", "N", "Si", "Si", "Si", "Si", "Si", "Si", "Si", "Si", "N", "N", "N", "N", "O", "O", "O", "O", "Si", "Si", "Si", "Si", "N", "N", "N", "N", "Pd", "Pd", "Pd", "Pd", "Pd", "Pd", "Pd", "Pd", "Pd", "Pd", "Pd", "Pd", "Pd", "Pd", "Pd", "Pd", "Pd", "Pd", "Pd", "Pd", "Pd", "Pd", "Pd", "Pd", "Pd", "Pd", "Pd", "Pd", "Pd", "Pd", "Pd", "Pd", "Pd", "Pd", "Pd", "Pd", "Pd", "Pd", "Pd", "Pd", "Pd", "Pd", "Pd", "Pd", "Pd", "Pd", "Pd", "Pd", "Pd", "Pd", "Pd", "Pd"], "positions_angstrom": [[0.734, 3.495, 5.5], [0.734, 8.707, 5.5], [5.579, 3.495, 5.5], [5.579, 8.707, 5.5], [2.236, 3.856, 5.913], [2.236, 9.068, 5.913], [7.081, 3.856, 5.913], [7.081, 9.068, 5.913], [2.818, 0.126, 6.029], [2.818, 5.338, 6.029], [7.663, 0.126, 6.029], [7.663, 5.338, 6.029], [3.185, 2.692, 6.653], [3.185, 7.904, 6.653], [8.03, 2.692, 6.653], [8.03, 7.904, 6.653], [4.88, 2.925, 6.9], [4.88, 8.137, 6.9], [0.035, 2.925, 6.9], [0.035, 8.137, 6.9], [2.43, 1.242, 7.186], [2.43, 6.454, 7.186], [7.275, 1.242, 7.186], [7.275, 6.454, 7.186], [0.75, 1.427, 7.472], [0.75, 6.64, 7.472], [5.595, 1.427, 7.472], [5.595, 6.64, 7.472], [0.222, 4.005, 8.137], [0.222, 9.217, 8.137], [5.067, 4.005, 8.137], [5.067, 9.217, 8.137], [4.843, 0.339, 8.589], [4.843, 5.551, 8.589], [9.688, 0.339, 8.589], [9.688, 5.551, 8.589], [3.167, 0.718, 8.65], [3.167, 5.931, 8.65], [8.012, 0.718, 8.65], [8.012, 5.931, 8.65], [0.745, 0.519, 10.143], [0.763, 5.687, 10.119], [5.591, 0.532, 10.134], [5.601, 5.737, 10.108], [2.422, 0.893, 10.228], [2.421, 6.098, 10.207], [7.271, 0.904, 10.205], [7.272, 6.122, 10.192], [2.671, 2.384, 10.836], [2.584, 7.644, 10.676], [7.597, 2.399, 10.749], [7.525, 7.644, 10.686], [3.185, 5.006, 11.326], [3.168, 10.198, 11.321], [8.043, 5.022, 11.269], [8.01, 10.225, 11.297], [4.841, 10.419, 11.596], [4.872, 5.181, 11.559], [-0.016, 10.484, 11.632], [0.024, 5.225, 11.599], [2.468, 3.552, 11.974], [2.415, 8.735, 11.888], [7.301, 3.582, 11.838], [7.261, 8.769, 11.842], [0.783, 3.82, 12.254], [0.756, 9.07, 12.262], [5.61, 3.724, 12.04], [5.58, 8.971, 12.14], [0.205, 1.26, 12.72], [0.308, 6.438, 12.646], [5.173, 1.132, 12.732], [5.294, 6.312, 12.663], [4.984, 2.681, 13.271], [4.839, 7.798, 13.163], [9.607, 2.755, 13.343], [9.606, 7.903, 13.221], [3.327, 3.1, 13.419], [3.164, 7.998, 13.218], [7.976, 3.27, 13.382], [7.956, 8.25, 13.29], [15.633, 6.9, 15.101], [9.752, 7.613, 15.442], [7.525, 9.169, 15.1], [13.361, 8.542, 15.159], [11.132, 9.986, 15.238], [8.939, 11.565, 15.244], [6.637, 13.157, 14.955], [14.93, 10.774, 15.105], [12.557, 12.341, 15.103], [10.467, 13.986, 15.291], [8.239, 5.126, 15.098], [14.076, 14.839, 15.061], [11.905, 6.052, 15.213], [6.297, 4.758, 17.027], [10.067, 5.54, 17.155], [7.772, 7.11, 17.122], [13.829, 6.381, 17.088], [11.634, 8.012, 17.199], [9.302, 9.607, 17.188], [7.057, 11.145, 17.092], [15.27, 8.802, 17.084], [13.077, 10.46, 17.098], [10.828, 11.995, 17.159], [8.504, 13.579, 17.111], [14.599, 12.814, 17.018], [12.362, 14.41, 17.141], [15.666, 6.778, 19.044], [9.703, 7.58, 19.044], [7.467, 9.184, 19.044], [13.43, 8.382, 19.044], [11.194, 9.986, 19.044], [8.957, 11.59, 19.044], [6.721, 13.193, 19.044], [14.92, 10.788, 19.044], [12.684, 12.391, 19.044], [10.448, 13.995, 19.044], [8.212, 5.174, 19.044], [14.175, 14.797, 19.044], [11.939, 5.976, 19.044], [6.348, 4.774, 20.99], [10.075, 5.576, 20.99], [7.839, 7.179, 20.99], [13.802, 6.377, 20.99], [11.566, 7.981, 20.99], [9.33, 9.585, 20.99], [7.094, 11.188, 20.99], [15.293, 8.783, 20.99], [13.057, 10.387, 20.99], [10.821, 11.99, 20.99], [8.585, 13.594, 20.99], [14.548, 12.792, 20.99], [12.312, 14.396, 20.99]]}, "structure_relaxed_by_DFT": {"cell_angstrom": [[9.69, 0.0, 0.0], [0.0, 10.424, 0.0], [0.0, 0.0, 26.49]], "elements": ["N", "N", "N", "N", "Si", "Si", "Si", "Si", "O", "O", "O", "O", "N", "N", "N", "N", "Si", "Si", "Si", "Si", "Si", "Si", "Si", "Si", "N", "N", "N", "N", "O", "O", "O", "O", "Si", "Si", "Si", "Si", "N", "N", "N", "N", "N", "N", "N", "N", "Si", "Si", "Si", "Si", "O", "O", "O", "O", "N", "N", "N", "N", "Si", "Si", "Si", "Si", "Si", "Si", "Si", "Si", "N", "N", "N", "N", "O", "O", "O", "O", "Si", "Si", "Si", "Si", "N", "N", "N", "N", "Pd", "Pd", "Pd", "Pd", "Pd", "Pd", "Pd", "Pd", "Pd", "Pd", "Pd", "Pd", "Pd", "Pd", "Pd", "Pd", "Pd", "Pd", "Pd", "Pd", "Pd", "Pd", "Pd", "Pd", "Pd", "Pd", "Pd", "Pd", "Pd", "Pd", "Pd", "Pd", "Pd", "Pd", "Pd", "Pd", "Pd", "Pd", "Pd", "Pd", "Pd", "Pd", "Pd", "Pd", "Pd", "Pd", "Pd", "Pd", "Pd", "Pd", "Pd", "Pd"], "positions_angstrom": [[0.734, 3.495, 5.5], [0.734, 8.707, 5.5], [5.579, 3.495, 5.5], [5.579, 8.707, 5.5], [2.236, 3.856, 5.913], [2.236, 9.068, 5.913], [7.081, 3.856, 5.913], [7.081, 9.068, 5.913], [2.818, 0.126, 6.029], [2.818, 5.338, 6.029], [7.663, 0.126, 6.029], [7.663, 5.338, 6.029], [3.185, 2.692, 6.653], [3.185, 7.904, 6.653], [8.03, 2.692, 6.653], [8.03, 7.904, 6.653], [4.88, 2.925, 6.9], [4.88, 8.137, 6.9], [0.035, 2.925, 6.9], [0.035, 8.137, 6.9], [2.43, 1.242, 7.186], [2.43, 6.454, 7.186], [7.275, 1.242, 7.186], [7.275, 6.454, 7.186], [0.75, 1.427, 7.472], [0.75, 6.64, 7.472], [5.595, 1.427, 7.472], [5.595, 6.64, 7.472], [0.222, 4.005, 8.137], [0.222, 9.217, 8.137], [5.067, 4.005, 8.137], [5.067, 9.217, 8.137], [4.843, 0.339, 8.589], [4.843, 5.551, 8.589], [9.688, 0.339, 8.589], [9.688, 5.551, 8.589], [3.167, 0.718, 8.65], [3.167, 5.931, 8.65], [8.012, 0.718, 8.65], [8.012, 5.931, 8.65], [0.745, 0.529, 10.142], [0.759, 5.698, 10.12], [5.59, 0.542, 10.135], [5.601, 5.747, 10.107], [2.423, 0.904, 10.223], [2.418, 6.108, 10.2], [7.271, 0.918, 10.2], [7.272, 6.137, 10.187], [2.682, 2.396, 10.826], [2.592, 7.657, 10.655], [7.607, 2.417, 10.729], [7.533, 7.665, 10.664], [3.179, 5.02, 11.325], [3.164, 10.208, 11.321], [8.037, 5.043, 11.279], [8.007, 10.242, 11.303], [4.839, 10.422, 11.591], [4.87, 5.181, 11.549], [-0.015, 10.49, 11.625], [0.024, 5.236, 11.599], [2.462, 3.561, 11.961], [2.412, 8.739, 11.87], [7.294, 3.59, 11.821], [7.257, 8.777, 11.826], [0.775, 3.816, 12.235], [0.755, 9.068, 12.241], [5.601, 3.715, 12.014], [5.575, 8.964, 12.114], [0.223, 1.252, 12.723], [0.335, 6.437, 12.651], [5.174, 1.12, 12.739], [5.299, 6.304, 12.657], [4.986, 2.678, 13.255], [4.845, 7.794, 13.149], [9.605, 2.752, 13.33], [9.61, 7.906, 13.211], [3.33, 3.104, 13.403], [3.168, 8.006, 13.202], [7.969, 3.252, 13.361], [7.957, 8.242, 13.269], [15.653, 6.88, 15.075], [9.733, 7.596, 15.42], [7.505, 9.185, 15.06], [13.377, 8.514, 15.143], [11.13, 9.946, 15.152], [8.954, 11.569, 15.207], [6.638, 13.164, 14.941], [14.895, 10.792, 15.091], [12.521, 12.327, 15.049], [10.459, 13.991, 15.274], [8.224, 5.116, 15.055], [14.064, 14.832, 15.026], [11.886, 6.04, 15.135], [6.293, 4.758, 16.983], [10.062, 5.543, 17.106], [7.766, 7.122, 17.082], [13.81, 6.384, 17.037], [11.623, 8.005, 17.142], [9.308, 9.619, 17.134], [7.056, 11.164, 17.041], [15.281, 8.807, 17.042], [13.06, 10.442, 17.057], [10.826, 11.983, 17.112], [8.51, 13.582, 17.068], [14.565, 12.812, 16.985], [12.348, 14.403, 17.091], [15.659, 6.779, 18.971], [9.696, 7.58, 18.971], [7.46, 9.184, 18.971], [13.423, 8.382, 18.971], [11.187, 9.986, 18.971], [8.951, 11.59, 18.971], [6.715, 13.194, 18.971], [14.914, 10.788, 18.971], [12.678, 12.392, 18.971], [10.442, 13.996, 18.971], [8.206, 5.175, 18.971], [14.169, 14.797, 18.971], [11.932, 5.977, 18.971], [6.342, 4.774, 20.917], [10.069, 5.576, 20.917], [7.833, 7.18, 20.917], [13.796, 6.378, 20.917], [11.56, 7.982, 20.917], [9.324, 9.585, 20.917], [7.088, 11.189, 20.917], [15.287, 8.783, 20.917], [13.051, 10.387, 20.917], [10.814, 11.991, 20.917], [8.578, 13.594, 20.917], [14.541, 12.793, 20.917], [12.305, 14.396, 20.917]]}, "run_times": ["search of a film's placings with PET-MAD (132 atoms): 125 s on 16 vCPUs (AMD EPYC).", "r²SCAN+rVV10 relaxation of a slab, 5 runs (52 to 132 atoms): 123 to 404 s each on 16 vCPUs (AMD EPYC, Intel Xeon).", "r²SCAN+rVV10 levels of a slab (132 atoms): 154 s on 16 vCPUs (Intel Xeon)."]}